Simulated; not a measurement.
{"formula": "Y7Ag3", "space_group": "P6_3mc", "property": "relaxed structure and formation energy", "method": {"name": "r²SCAN", "program": "dft", "known_error": "On alloys and other crystals with few anions or none in our tests, it missed measured formation enthalpies by 0.05 eV per atom and volumes by 1.5% on average. Its competing phases and elements may have used any of our builds. Put on one zero, their energies agreed within 0.13 meV per atom in nine of ten, but about one magnetic run in fifty ended in another state."}, "notes": ["A learned potential took the relaxation's first steps, and DFT finished it. No distortion of lower symmetry was looked for, except any that an order of spins or orbitals brings, so the crystal may be unstable against one.", "The hull is built from a list of measured and predicted phases of these elements, in the same method. Most of those were relaxed by a learned potential and then loosely by DFT, which in a few left the potential's cell as it was.", "In our tests the cohesive energies of 22 transition metals missed by 0.4 eV per atom on average, and a compound carries its elements' errors in proportion.", "The states at the Fermi level are averaged over about 0.1 eV.", "A label such as Y1 counts that element's sites, in the structure's order.", "The formation energy is relative to hcp Y (ferromagnetic in r²SCAN, unlike the real metal; the moments lower that metal by about 40 meV per Y atom) and fcc Ag.", "Our list of phases has no other structure of this formula, so none was compared.", "r²SCAN can give a metal moments that are too large, or that the real one lacks, and can choose the wrong order."], "values": {"formation_energy_eV_per_atom": -0.155, "energy_above_hull_meV_per_atom": 44, "cohesive_energy_eV_per_atom": 3.9, "band_gap_eV": 0.0, "states_at_fermi_level_per_eV_per_atom": 0.85, "unenhanced_sommerfeld_coefficient_mJ_per_K2_per_mol_of_atoms": 2.01, "density_g_per_cm3": 5.46, "volume_Å3_per_atom": 28.78, "magnetic_order": "ferromagnetic", "kind_of_order_is_decided_in_this_method": true, "net_moment_μB_per_formula_unit": 2.21, "dimensions_of_bonding": 3, "is_polar": true, "nearest_neighbours_Å": {"Y–Ag": 2.95}, "neighbours": {"Y1": "3 Ag at 3.00 Å and 9 Y (3 at 3.61, 3 at 3.77 and 3 at 3.79 Å)", "Y2": "4 Ag (1 at 3.00, 2 at 3.01 and 1 at 3.86 Å) and 11 Y at 3.72 to 3.92 Å", "Y3": "4 Ag (2 at 2.95 and 2 at 3.52 Å, the nearest two 94° apart) and 10 Y at 3.50 to 3.90 Å", "Ag": "9 Y (6 at 2.95 to 3.01 and 3 at 3.52 to 3.86 Å)"}, "lowest_mixture_of_other_formulas": [{"formula": "Y2Ag", "space_group": "Pnma", "share_of_atoms": 0.9, "formation_energy_eV_per_atom": -0.221, "structure_is_by_analogy": true}, {"formula": "Y", "share_of_atoms": 0.1}], "energy_above_that_mixture_meV_per_atom": 44}, "structure": {"cell": {"a": 10.147, "c": 6.456}, "sites": [["Y", "2b", "1/3", "2/3", 0], ["Y", "6c", 0.1264, 0.8736, 0.1673], ["Y", "6c", 0.4616, 0.5384, 0.4672], ["Ag", "6c", 0.1921, 0.8079, 0.7383]], "relaxed_in": "r²SCAN", "before_relaxation": {"source": "a calculated one from the Alexandria database", "space_group": "P6_3mc", "cell": {"a": 10.121, "c": 6.476}, "sites": [["Y", "2b", "1/3", "2/3", 0], ["Y", "6c", 0.1261, 0.8739, 0.1642], ["Y", "6c", 0.4635, 0.5365, 0.4483], ["Ag", "6c", 0.1938, 0.8062, 0.727]]}}, "notes_on_the_results": {"notes": ["The relaxed crystal is itself among the listed phases, one from Alexandria."]}, "run_times": {"relaxation_and_ground_state": ["The learned potential PET-MAD, first guess at the structure, which DFT may not use (20 atoms): 12 s on 4 vCPUs (Intel Xeon).", "r²SCAN single point, 2 runs (20 atoms): 39 s (96 k-points, light settings) and 2.4 min (36 k-points, spin-polarised) on 4 vCPUs (Intel Xeon).", "r²SCAN single point, 7 runs (spin-polarised): from 34 s (20 atoms, 96 k-points, light settings) to 4.8 min (40 atoms, 48 k-points, light settings) on 16 vCPUs (Intel Xeon), summing to 15 min.", "r²SCAN relaxation, 2 runs (spin-polarised, 5 steps): 1.9 min (20 atoms, 96 k-points) and 7.0 min (40 atoms, 36 k-points) on 16 vCPUs (Intel Xeon).", "r²SCAN single point with band energies (20 atoms, 200 k-points, bands at 68 k-points, spin-polarised): 2.3 min on 16 vCPUs (Intel Xeon).", "Together these used 7.3 vCPU-hours."]}}